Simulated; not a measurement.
{"formula": "CoB4O7", "space_group": "Cmcm", "property": "surface energy and band edges", "of": {"face": "(0 0 1)", "termination": "half a plane of O, with half a plane of B at 0.12 Å, half a plane of O at 0.23 Å and CoB2O3 at 1.41 Å beneath it as cut"}, "method": {"name": "r²SCAN+U (U = 2.3 eV on Co) on a slab, with HSE06 for the band edges that are marked so", "program": "dft", "known_error": "Magnets with a gap are untested, and on ten faces of other crystals ionisation energies were on average 0.8 eV too low in r²SCAN and 0.4 eV off in HSE06, and up to 1.7 and 1.1 too low. No slab in those tests had a U."}, "notes": ["The cut parts groups that share a corner in the crystal, and leaves the bridging O on only one of them. Such a face may bond again in a way that wasn't found, and lie much lower.", "The slab was started in the crystal's magnetic order, and no other was tried at the face.", "The band edges are the crystal's own, and leave out the face's states in the gap.", "The moments are sizes, for each element's outermost atoms, however deep those lie. Each is within a sphere whose radius is about 0.4 of its atom's shortest bond, so a change in that bond at the face changes the value by that alone.", "The cut isn't flat, but goes round some atoms.", "The cut breaks 11.4 B–O (1.43 to 1.55 Å) and 5.7 Co–O (2.04 Å) bonds per nm², for the two new faces together.", "The slab is bare and stoichiometric. A learned potential (PET-OMat) chose its cut and starting positions, from which r²SCAN+U relaxed it, with its middle held. A reconstruction may have been missed.", "The remaining notes are on the crystal's structure and ground state.", "A real form can lie above another if it is made at high pressure or temperature. DFT can also misrank two forms, as r²SCAN puts rutile above anatase, and hcp Co above bcc.", "In our tests on oxides, the gap in r²SCAN with a U missed measured ones by 0.5 eV on average, and was about as often too wide as too narrow.", "r²SCAN+U can choose the wrong magnetic order, or give one to a crystal that really has none."], "caution": "Some of these results are doubtful; see the notes after them.", "structure": {"cell": {"a": 10.859, "b": 6.474, "c": 5.174}, "sites": [["Co", "4c", 0, 0.2421, 0.25], ["B", "8e", 0.2966, 0, 0], ["B", "8g", 0.1172, 0.808, 0.25], ["O", "4c", 0, 0.9208, 0.25], ["O", "8g", 0.22, 0.9756, 0.25], ["O", "16h", 0.1287, 0.3172, 0.5225]], "relaxed_in": "r²SCAN+U (U = 2.3 eV on Co)", "starting_structure": "a calculated one from the Materials Project", "slab": {"atoms": 96, "thickness_A": 20.7, "surface_cell": {"a": 6.32, "b": 6.32, "gamma": 118.4}}}, "values": {"surface_energy_J_per_m2": 1.01, "ionisation_energy_eV": 6.92, "electron_affinity_eV": 2.96, "ionisation_energy_hse06_eV": 7.5, "electron_affinity_hse06_eV": 2.4, "gap_at_face_eV": 3.72, "empty_surface_states_below_conduction_bottom_eV": 0.25, "tensile_surface_stress_averaged_over_directions_N_per_m": -1.1, "outer_atoms_move_out_from_slab_middle_A": {"O": 0.16}, "moment_within_spheres_of_topmost_atoms_μB": {"Co": 2.56}, "their_moment_within_spheres_in_the_crystal_μB": {"Co": 2.61}}, "ground_state": {"method": "r²SCAN+U", "program": "dft", "energy_above_hull_meV_per_atom": 24, "magnetic_order": "antiferromagnetic"}, "notes_on_the_results": {"notes": ["Relaxing moves B atoms by up to 1.3 Å, so the values are of a face that has rearranged, and may no longer end as it was cut.", "In HSE06 the crystal and the slab may have their open shells in different states, so its band edges are less sure.", "The surface stress isn't converged with thickness: a thinner slab gives -0.8 N/m.", "In the slab's middle, the orbitals that have a U started from the crystal's own filling. Near its faces they went on from a thinner slab's, which had started from that too. The free atoms were slightly shaken. Some or all of the outer Co ions ended in another filling than the crystal's. The outer ions' other fillings weren't searched, and one may lie lower.", "The remaining notes are on the crystal's structure and ground state.", "The crystal lies 24 meV per atom above another structure of this formula, one from the Materials Project in space group Pbca."]}, "run_times": {"this_property": ["The learned potential PET-OMat, first guess at the structure, which DFT may not use (48 atoms): 12 s on 4 vCPUs (AMD EPYC).", "The learned potential PET-OMat, screening and relaxations of candidate slabs, 4 runs: from 2.5 min (at most 96 atoms, 1 face) to 14 min (at most 200 atoms, 8 faces) on 16 vCPUs (AMD EPYC), summing to 29 min.", "r²SCAN+U relaxation in a fixed cell, 9 runs (spin-polarised): from 61 s (48 atoms, 9 k-points, cell with vacuum, 6 steps) to 4.0 min (144 atoms, 6 k-points, cell with vacuum, 6 steps) on 16 vCPUs (AMD EPYC), summing to 18 min.", "r²SCAN+U single point, 12 runs (spin-polarised): from 15 s (48 atoms, 4 k-points, cell with vacuum) to 2.0 min (144 atoms, 8 k-points, cell with vacuum) on 16 vCPUs (AMD EPYC), summing to 10 min.", "r²SCAN+U single point with band energies, 5 runs (spin-polarised): from 13 s (48 atoms, 18 k-points, bands at 1 k-point) to 4.5 min (144 atoms, 8 k-points, bands at 17 k-points, cell with vacuum) on 16 vCPUs (AMD EPYC), summing to 11 min.", "HSE06 single point with band energies (48 atoms, 18 k-points, bands at 3 k-points, spin-polarised): 71 s on 16 vCPUs (AMD EPYC).", "HSE06 single point, unfinished, 2 runs (96 atoms, 4 k-points, spin-polarised, cell with vacuum): 10 h each on 16 vCPUs (AMD EPYC).", "HSE06 single point (48 atoms, 4 k-points, spin-polarised, cell with vacuum): 24 min on 16 vCPUs (AMD EPYC).", "Together these used 345 vCPU-hours.", "These runs were for 3 cuts of its faces together."]}}